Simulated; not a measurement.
{"material": "Cu(111) on BeO(10−10) (wurtzite structure)", "family": "metal films on oxides and halides", "design": {"metal": "Cu(111)", "substrate": "BeO(10-10)"}, "interface": "Cu(111) on BeO(10−10) (wurtzite structure)", "metal_structure": "fcc", "model": "A clean film on a clean face, at 0 K. It is strained to a common cell with at least six of its atoms to a layer, and never to a smaller one or a multiple of that, even where the two lattices match, so it usually meets the face at many different sites. The work of adhesion is the work to part them, or twice the metal's surface energy if that is less. The contact angle follows from it by the Young–Dupré equation.", "method": "r²SCAN+rVV10 with PAW at 450 eV, in the DFT code. The learned potential PET-MAD searched for the face's reconstruction and the film's placing, and DFT relaxed the lowest that it found, with the ceramic's lower half held and the film's outer layers rigid. There is no dipole correction. Each material's crystal and surface energy, and an insulator's band edges, were calculated once beforehand, and aren't among this design's timed runs.", "check_against_measurements": {"summary": "The work of adhesion was compared with published wetting, mostly read at second hand (Harding 1970, Ogino 1973, Li 1992, Gladkikh 2015, and others). Nearly all is of liquid drops, whose works were divided by 0.78, the median ratio of the liquids' measured tensions to the calculated surface energies. On 46 pairs, changes were 0.73 J/m² off, against 0.84 for predicting none, but changes of substrate alone were no better than predicting none, and Fe, Co and Ni on silica came out about 1 J/m² too low. So the least change is supported only for a change of metal. A single contact angle, fitted to all pairs, does better, at 0.60. Pairs that reacted in the laboratory were left out, though some are allowed here, such as Ti on MgO. The angle was not scored, and the height and the barrier are unchecked. Three pairs that were found later, on Y₂O₃ and BaTiO₃, were missed by 0.4 to 0.6 J/m², and leave those figures nearly as they are. Only 16 of the listed crystals were compared, so the rest are unchecked, as are films of Sb, Bi and compounds.", "properties": {"work of adhesion": {"bar": "missed, with an error in a change of 0.73 J/m² where at most 0.45 was allowed, and 73% of signs right where 80% were needed", "least_change_taken_as_resolved": "0.8 J/m²"}}, "failed": {"a work of adhesion's change between two substrates": "an error in a change of 0.68 J/m², against a bar of 0.45 and 0.60 for predicting no change"}}, "known_limit": "The work to part is the strained film's, while the metal's surface energy is the unstrained one. The contact angle, the cap on the work of adhesion and any interface energy therefore mix the two, and may be biased where the strain changes the film's area by over 5%, as it does in this cell. The size of that bias wasn't calculated.", "work_of_adhesion_J_per_m2": 0.68, "work_to_part_J_per_m2": 0.68, "work_to_part_before_sides_relax_J_per_m2": 0.91, "work_to_part_by_PET_MAD_J_per_m2": 0.51, "given_back_as_sides_relax_J_per_m2": {"film": 0.06, "ceramic": 0.17}, "contact_angle_degrees": 129, "metal_surface_energy_J_per_m2": 1.85, "ceramic_surface_energy_mean_of_both_faces_J_per_m2": 1.71, "first_layer_above_highest_ceramic_atom_angstrom": 2.31, "first_layer_to_nearest_ceramic_atom": {"Cu–Be": {"least_angstrom": 2.55, "mean_angstrom": 2.78, "film_atoms": 10, "film_atoms_near_the_least": 7, "near_means_within_angstrom": 0.35}, "Cu–O": {"least_angstrom": 2.28, "mean_angstrom": 2.7, "film_atoms": 10, "film_atoms_near_the_least": 4, "near_means_within_angstrom": 0.35}}, "in_the_top_angstrom_of_a_cell_of_the_bare_face": "2 O and 2 Be", "area_angstrom2": 58.6, "film_principal_strains": [0.0612, 0.0058], "angle_as_laid_between_film_shortest_in_plane_bond_and_face_shortest_repeat_degrees": 19.8, "k_mesh": [4, 3, 1], "electron_barrier_with_HSE06_edges_eV": 5.17, "ceramic_HSE06_gap_on_its_mesh_eV": 9.63, "barrier_range_over_the_middle_atoms_eV": 0.55, "barrier_definition": "The bulk's HSE06 conduction edge, lined up on the electrostatic potential at the slab's middle atoms, less the slab's r²SCAN+rVV10 Fermi level. The range is the span of those atoms' line-ups. That span is between single sites of a thin, relaxed slab, and isn't the mean's error. In 173 test designs the innermost atoms alone moved the mean by at most about 0.25 eV.", "bulk_HSE06_and_r2SCAN_edges_seconds_on_16_CPUs": 11, "structure_relaxed_by_PET_MAD": {"cell_angstrom": [[-5.373, 4.362, 0.0], [-2.687, -8.725, 0.0], [0.0, 0.0, 27.029]], "elements": ["Be", "Be", "Be", "Be", "Be", "O", "O", "O", "O", "O", "Be", "Be", "Be", "Be", "Be", "O", "O", "O", "O", "O", "Be", "Be", "Be", "Be", "Be", "O", "O", "O", "O", "O", "Be", "Be", "Be", "Be", "Be", "O", "O", "O", "O", "O", "Be", "Be", "Be", "Be", "Be", "O", "O", "O", "O", "O", "Be", "Be", "Be", "Be", "Be", "O", "O", "O", "O", "O", "Be", "Be", "Be", "Be", "Be", "O", "O", "O", "O", "O", "Be", "Be", "Be", "Be", "Be", "O", "O", "O", "O", "O", "Cu", "Cu", "Cu", "Cu", "Cu", "Cu", "Cu", "Cu", "Cu", "Cu", "Cu", "Cu", "Cu", "Cu", "Cu", "Cu", "Cu", "Cu", "Cu", "Cu", "Cu", "Cu", "Cu", "Cu", "Cu", "Cu", "Cu", "Cu", "Cu", "Cu", "Cu", "Cu", "Cu", "Cu", "Cu", "Cu", "Cu", "Cu", "Cu", "Cu"], "positions_angstrom": [[-2.687, -5.204, 5.75], [-2.687, -0.842, 5.75], [-5.374, -0.842, 5.75], [-5.374, 3.52, 5.75], [-5.374, -5.204, 5.75], [-2.688, -2.309, 5.5], [-2.688, 2.053, 5.5], [-5.374, 2.053, 5.5], [-2.688, -6.672, 5.5], [-5.374, -2.309, 5.5], [-4.031, -2.868, 6.079], [-4.031, 1.495, 6.079], [-1.344, -2.868, 6.079], [-4.031, -7.23, 6.079], [-6.717, -2.868, 6.079], [-4.031, -0.152, 6.15], [-6.718, -4.514, 6.15], [-1.344, -0.152, 6.15], [-4.031, -4.514, 6.15], [-6.718, -0.152, 6.15], [-4.03, -4.317, 7.84], [-4.03, 0.046, 7.84], [-1.344, -4.317, 7.84], [-1.344, 0.046, 7.84], [-6.717, -4.317, 7.84], [-4.03, -2.709, 7.819], [-4.03, 1.653, 7.819], [-1.344, -2.709, 7.819], [-4.03, -7.072, 7.819], [-6.717, -2.709, 7.819], [-2.687, -2.176, 8.544], [-5.373, -6.539, 8.544], [-5.373, 2.186, 8.544], [-2.687, -6.539, 8.544], [-5.373, -2.176, 8.544], [-2.687, -0.528, 8.544], [-5.373, -4.891, 8.544], [-5.373, 3.834, 8.544], [-2.687, -4.891, 8.544], [-5.373, -0.528, 8.544], [-2.687, -4.352, 10.126], [-2.686, 0.005, 10.122], [-5.372, 0.008, 10.127], [-2.686, -8.717, 10.122], [-5.376, -4.351, 10.122], [-2.688, -2.718, 10.145], [-2.686, 1.642, 10.143], [-5.372, 1.643, 10.143], [-2.685, -7.078, 10.147], [-5.374, -2.714, 10.148], [-4.029, -2.154, 10.829], [-4.03, 2.21, 10.822], [-1.343, -2.16, 10.825], [-4.032, -6.51, 10.82], [-6.715, -2.142, 10.828], [-4.026, -0.535, 10.871], [-6.716, -4.897, 10.861], [-1.342, -0.538, 10.861], [-4.034, -4.89, 10.866], [-6.716, -0.525, 10.874], [-4.045, -5.047, 12.536], [-4.021, -0.696, 12.546], [-6.716, -0.678, 12.556], [-1.331, -0.698, 12.529], [-6.721, -5.051, 12.534], [-4.029, -2.332, 12.548], [-4.024, 2.029, 12.524], [-1.344, -2.343, 12.529], [-4.037, -6.691, 12.517], [-6.715, -2.316, 12.533], [-2.69, -2.976, 13.07], [-2.682, 1.367, 13.008], [-5.368, 1.394, 13.051], [-2.687, -7.334, 13.005], [-5.378, -2.958, 13.061], [-2.667, -0.15, 13.203], [-5.393, -4.481, 13.197], [-5.374, 4.239, 13.175], [-2.703, -4.504, 13.209], [-5.354, -0.125, 13.204], [-8.341, -3.302, 15.511], [-5.828, -4.201, 15.364], [-8.758, -0.696, 15.388], [-7.821, -5.891, 15.485], [-10.768, -2.401, 15.575], [-9.739, -7.53, 15.541], [-7.407, -8.486, 15.398], [-10.33, -4.98, 15.36], [-9.123, -10.381, 15.516], [-12.115, -6.762, 15.549], [-9.227, -2.085, 17.453], [-6.8, -3.042, 17.454], [-9.76, 0.464, 17.444], [-8.765, -4.724, 17.462], [-6.322, -5.553, 17.468], [-10.613, -6.419, 17.482], [-8.165, -7.333, 17.464], [-11.161, -3.872, 17.452], [-10.043, -9.084, 17.46], [-7.658, -9.929, 17.475], [-10.163, -0.924, 19.473], [-7.745, -1.796, 19.473], [-5.327, -2.669, 19.473], [-9.626, -3.541, 19.473], [-7.208, -4.414, 19.473], [-11.506, -5.286, 19.473], [-9.088, -6.159, 19.473], [-6.67, -7.031, 19.473], [-10.969, -7.904, 19.473], [-8.551, -8.776, 19.473], [-8.193, -3.25, 21.529], [-5.775, -4.123, 21.529], [-8.73, -0.633, 21.529], [-7.655, -5.868, 21.529], [-10.611, -2.378, 21.529], [-9.536, -7.613, 21.529], [-7.118, -8.485, 21.529], [-10.073, -4.995, 21.529], [-8.999, -10.23, 21.529], [-11.954, -6.74, 21.529]]}, "structure_relaxed_by_DFT": {"cell_angstrom": [[-5.373, 4.362, 0.0], [-2.687, -8.725, 0.0], [0.0, 0.0, 27.029]], "elements": ["Be", "Be", "Be", "Be", "Be", "O", "O", "O", "O", "O", "Be", "Be", "Be", "Be", "Be", "O", "O", "O", "O", "O", "Be", "Be", "Be", "Be", "Be", "O", "O", "O", "O", "O", "Be", "Be", "Be", "Be", "Be", "O", "O", "O", "O", "O", "Be", "Be", "Be", "Be", "Be", "O", "O", "O", "O", "O", "Be", "Be", "Be", "Be", "Be", "O", "O", "O", "O", "O", "Be", "Be", "Be", "Be", "Be", "O", "O", "O", "O", "O", "Be", "Be", "Be", "Be", "Be", "O", "O", "O", "O", "O", "Cu", "Cu", "Cu", "Cu", "Cu", "Cu", "Cu", "Cu", "Cu", "Cu", "Cu", "Cu", "Cu", "Cu", "Cu", "Cu", "Cu", "Cu", "Cu", "Cu", "Cu", "Cu", "Cu", "Cu", "Cu", "Cu", "Cu", "Cu", "Cu", "Cu", "Cu", "Cu", "Cu", "Cu", "Cu", "Cu", "Cu", "Cu", "Cu", "Cu"], "positions_angstrom": [[-2.687, -5.204, 5.75], [-2.687, -0.842, 5.75], [-5.374, -0.842, 5.75], [-5.374, 3.52, 5.75], [-5.374, -5.204, 5.75], [-2.688, -2.309, 5.5], [-2.688, 2.053, 5.5], [-5.374, 2.053, 5.5], [-2.688, -6.672, 5.5], [-5.374, -2.309, 5.5], [-4.031, -2.868, 6.079], [-4.031, 1.495, 6.079], [-1.344, -2.868, 6.079], [-4.031, -7.23, 6.079], [-6.717, -2.868, 6.079], [-4.031, -0.152, 6.15], [-6.718, -4.514, 6.15], [-1.344, -0.152, 6.15], [-4.031, -4.514, 6.15], [-6.718, -0.152, 6.15], [-4.03, -4.317, 7.84], [-4.03, 0.046, 7.84], [-1.344, -4.317, 7.84], [-1.344, 0.046, 7.84], [-6.717, -4.317, 7.84], [-4.03, -2.709, 7.819], [-4.03, 1.653, 7.819], [-1.344, -2.709, 7.819], [-4.03, -7.072, 7.819], [-6.717, -2.709, 7.819], [-2.687, -2.176, 8.544], [-5.373, -6.539, 8.544], [-5.373, 2.186, 8.544], [-2.687, -6.539, 8.544], [-5.373, -2.176, 8.544], [-2.687, -0.528, 8.544], [-5.373, -4.891, 8.544], [-5.373, 3.834, 8.544], [-2.687, -4.891, 8.544], [-5.373, -0.528, 8.544], [-2.689, -4.352, 10.136], [-2.688, 0.005, 10.132], [-5.373, 0.008, 10.137], [-2.688, -8.717, 10.133], [-5.377, -4.351, 10.132], [-2.691, -2.715, 10.134], [-2.688, 1.646, 10.132], [-5.374, 1.646, 10.133], [-2.688, -7.074, 10.137], [-5.376, -2.711, 10.136], [-4.032, -2.159, 10.843], [-4.032, 2.204, 10.836], [-1.346, -2.166, 10.838], [-4.035, -6.515, 10.833], [-6.717, -2.148, 10.84], [-4.029, -0.533, 10.856], [-6.717, -4.896, 10.845], [-1.346, -0.538, 10.844], [-4.036, -4.889, 10.851], [-6.719, -0.523, 10.856], [-4.048, -5.035, 12.544], [-4.026, -0.684, 12.552], [-6.72, -0.668, 12.561], [-1.337, -0.688, 12.533], [-6.724, -5.04, 12.539], [-4.033, -2.326, 12.528], [-4.028, 2.034, 12.511], [-1.348, -2.337, 12.511], [-4.042, -6.684, 12.503], [-6.718, -2.311, 12.515], [-2.693, -2.962, 13.087], [-2.686, 1.387, 13.039], [-5.375, 1.408, 13.069], [-2.691, -7.32, 13.021], [-5.383, -2.942, 13.081], [-2.672, -0.136, 13.17], [-5.395, -4.469, 13.17], [-5.378, 4.25, 13.134], [-2.706, -4.493, 13.176], [-5.361, -0.114, 13.172], [-8.337, -3.286, 15.537], [-5.826, -4.197, 15.39], [-8.74, -0.697, 15.413], [-7.796, -5.899, 15.5], [-10.745, -2.39, 15.576], [-9.709, -7.52, 15.551], [-7.379, -8.484, 15.441], [-10.301, -4.982, 15.382], [-9.097, -10.389, 15.52], [-12.088, -6.762, 15.535], [-9.229, -2.076, 17.474], [-6.804, -3.036, 17.469], [-9.756, 0.474, 17.447], [-8.754, -4.726, 17.465], [-6.31, -5.554, 17.477], [-10.612, -6.421, 17.486], [-8.166, -7.336, 17.483], [-11.148, -3.866, 17.461], [-10.031, -9.084, 17.46], [-7.646, -9.935, 17.478], [-10.166, -0.926, 19.468], [-7.748, -1.799, 19.468], [-5.33, -2.671, 19.468], [-9.628, -3.544, 19.468], [-7.21, -4.416, 19.468], [-11.509, -5.289, 19.468], [-9.091, -6.161, 19.468], [-6.673, -7.034, 19.468], [-10.972, -7.906, 19.468], [-8.554, -8.779, 19.468], [-8.196, -3.253, 21.523], [-5.778, -4.126, 21.523], [-8.733, -0.636, 21.523], [-7.658, -5.871, 21.523], [-10.614, -2.381, 21.523], [-9.539, -7.616, 21.523], [-7.121, -8.488, 21.523], [-10.076, -4.998, 21.523], [-9.002, -10.233, 21.523], [-11.957, -6.743, 21.523]]}, "run_times": ["search of a film's placings with PET-MAD (120 atoms): 67 s on 16 vCPUs (AMD EPYC).", "r²SCAN+rVV10 relaxation of a slab, 5 runs (40 to 120 atoms): 40 to 290 s each on 16 vCPUs (AMD EPYC, Intel Xeon).", "r²SCAN+rVV10 levels of a slab (120 atoms): 82 s on 16 vCPUs (AMD EPYC)."]}